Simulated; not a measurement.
{"material": "Two layers of HfS₂, parallel", "series": ["One layer on HfS₂, parallel, on a common lattice: the upper layer changes", "HfS₂ on one layer, parallel, on a common lattice: the lower layer changes", "Bilayers of one compound, octahedral (T), with a centre of inversion: the compound changes"], "method": "Plane-wave PAW DFT in VASP, with static nuclei and a dipole correction, for a free-standing stack. It's relaxed in r²SCAN+rVV10 at 380 eV and 12×12 k-points, and again in each of rev-vdW-DF2, optB86b-vdW and LDA, on that method's own lattice. The lattice is the lone layer's. HSE06-D3(BJ) gives single points on the r²SCAN+rVV10 structures, at 350 eV and 9×9 k-points. Levels are generalised Kohn–Sham ones, on the mesh and the lines of symmetry, or for HSE06 on its mesh and at the main method's edges and valleys. Spin–orbit coupling is left out unless it's named, and starts with spin were tried in r²SCAN+rVV10. Each layer's type of structure is assumed, and it may never have been made in that form. The whole upper layer is shifted along the cell's long diagonal, and at each shift only its mean place in the plane is held. Each stacking keeps its symmetry, which in the hollows is threefold. Barriers and stresses are read from a Fourier series through those energies and slopes. Real bilayers switch by moving their walls, so the barrier gives no coercive field. The FFT grids are set by hand, so that compared runs share them, and VASP warns wherever one is under its accurate size.", "definitions": "In the eclipsed stacking the facing anions lie over each other, and the hollow ones are a third and two thirds of the cell's long diagonal from it. A stacking's letters are its planes' sites from the bottom, with capitals for the anions and a space between layers. Two layers are parallel if the sites run the same way from the first plane of each to its second. The binding energy is against the layers alone on the same lattice, per area of one interface, and a spacing is between the facing planes of atoms.", "known_errors": ["Against measurements, r²SCAN+rVV10's mean absolute error, as a share of their mean, is 16% for the steps of BN's and four dichalcogenides' parallel stacks of 2 to 6 layers (chiefly Wang et al., arXiv:2108.07659, and Cao et al., arXiv:2407.20303; 14 values, mostly too low; 18% in changes between like cases, with 13 of 16 the right way; mark met); 2.8% for a BN bilayer's steps up to 1.7 GPa (arXiv:2609.30491; 5 values, mostly too high; 13% in changes between like cases, with 10 of 10 the right way; mark met); 6% for the splittings at K between the layers of WSe₂ (2 values; 36% in changes between like cases, with 1 of 1 the right way; mark met); 7% for bilayers' shear modes (10 values, mostly too low; 29% in changes between like cases, with 4 of 4 the right way; mark met); 6% for their breathing modes (7 values, mostly too low; 48% in changes between like cases, with 5 of 5 the right way; mark met); 51% for a shear wall's width in WS₂ (Weston et al., arXiv:1911.12664, who don't define it; 1 value, too high; mark missed); 0.3% for hexagonal layers' lattice constants, against their bulk crystals' (11 values, mostly too high; 2.2% in changes between like cases, with 53 of 53 the right way; mark met); 1.6% for the distances between layers' middles, against their bulk crystals' (13 values, mostly too high; 3.4% in changes between like cases, with 67 of 67 the right way; mark met). The marks are our own, and were set beforehand.", "Barriers and binding energies weren't checked against measurements. In an early sample of these bilayers, the bridge's energy differs from the RPA's by 6% (40 cases, and 30% at worst) in r²SCAN+rVV10, and by 77% (40 cases, mostly above, and 124% at worst) in HSE06-D3(BJ). Neither the RPA nor HSE06-D3(BJ) has its own spacings, on which that energy depends steeply.", "The LDA has no long-range dispersion. Its binding energies in an early sample of bilayers differ from r²SCAN+rVV10's by 34% (144 cases, mostly below, and 50% at worst).", "In an early sample, Quantum ESPRESSO differs from VASP by 7% (47 cases, mostly below, and at worst −9.9 against +1.9 mV) in the step, and 11% (56 cases, mostly below, and 18% at worst) in the bridge's energy. Each such percentage is the sum of the differences' sizes over the sum of the values'. A later case can differ by more than the sample's worst.", "A Janus layer's own step differs between the codes through Quantum ESPRESSO's potentials, which were made for PBE. In one MoSSe layer its step is 11% under VASP's with PseudoDojo's and 5% over with SG15's, while harder potentials move VASP's by under 2%.", "Band edges and gaps weren't checked against measurements. These methods' gaps, HSE06's included, are usually under a free layer's quasiparticle gap."], "layers_from_the_bottom": [{"layer": "HfS₂", "structure": "octahedral (T)", "r²SCAN+rVV10": {"own_lattice_constant_A": 3.627, "strain_percent": 0.0, "size_of_its_own_step_V": 0.0}}], "symmetry": "The pair has a centre of inversion at every shift, so no stacking has a dipole, and it isn't a sliding ferroelectric.", "lattice_constant_A": {"r²SCAN+rVV10": 3.627, "rev-vdW-DF2": 3.617, "optB86b-vdW": 3.612, "LDA": 3.564}, "binding_energy_in_the_lower_hollow_meV_per_A2": {"r²SCAN+rVV10": 17.23, "LDA": 12.46}, "stackings": {"first hollow": {"sites": "AbC AbC", "spacing_A": {"r²SCAN+rVV10": 3.025, "rev-vdW-DF2": 2.944, "optB86b-vdW": 2.954, "LDA": 2.792}, "upward_force_left_on_the_upper_layer_eV_per_A_per_cell": {"HSE06-D3(BJ)": -0.102}, "shear_mode_of_rigid_layers_per_cm": {"r²SCAN+rVV10": 16.3, "rev-vdW-DF2": 17.0, "optB86b-vdW": 16.8, "LDA": 18.4}, "breathing_mode_of_rigid_layers_per_cm": {"r²SCAN+rVV10": 31.6, "rev-vdW-DF2": 32.7, "optB86b-vdW": 32.2, "LDA": 35.6}, "gap_eV": {"r²SCAN+rVV10": 1.55, "rev-vdW-DF2": 1.111, "rev-vdW-DF2 with spin–orbit coupling": 1.032, "optB86b-vdW": 1.109, "LDA": 0.877, "HSE06": 2.031}, "valence_and_conduction_edges_against_the_vacuum_above_eV": {"r²SCAN+rVV10": [-6.703, -5.152], "rev-vdW-DF2": [-6.492, -5.381], "rev-vdW-DF2 with spin–orbit coupling": [-6.418, -5.386], "optB86b-vdW": [-6.454, -5.345], "LDA": [-6.367, -5.49], "HSE06": [-6.995, -4.964]}, "their_places": {"r²SCAN+rVV10": ["Γ, with 50% and 50% on the layers from the bottom", "M, with 50% and 50% on the layers from the bottom"], "rev-vdW-DF2 with spin–orbit coupling": ["Γ, with 50% and 50% on the layers from the bottom", "M, with 50% and 50% on the layers from the bottom"], "HSE06": ["Γ, with 50% and 50% on the layers from the bottom", "M, with 50% and 50% on the layers from the bottom"]}}, "second hollow": {"sites": "AbC BcA", "energy_over_the_first_hollow_meV_per_cell": {"r²SCAN+rVV10": 19.83, "optB86b-vdW": 24.93, "LDA": 36.44, "HSE06-D3(BJ)": 30.28}, "spacing_A": {"r²SCAN+rVV10": 3.158, "rev-vdW-DF2": 3.094, "optB86b-vdW": 3.101, "LDA": 2.988}, "upward_force_left_on_the_upper_layer_eV_per_A_per_cell": {"HSE06-D3(BJ)": -0.1}, "shear_mode_of_rigid_layers_per_cm": {"r²SCAN+rVV10": 10.7, "rev-vdW-DF2": 10.0, "optB86b-vdW": 10.0, "LDA": 8.0}, "breathing_mode_of_rigid_layers_per_cm": {"r²SCAN+rVV10": 29.8, "rev-vdW-DF2": 30.6, "optB86b-vdW": 30.3, "LDA": 30.6}, "gap_eV": {"r²SCAN+rVV10": 1.474, "rev-vdW-DF2": 1.035, "rev-vdW-DF2 with spin–orbit coupling": 0.958, "optB86b-vdW": 1.036, "LDA": 0.786, "HSE06": 1.948}, "valence_and_conduction_edges_against_the_vacuum_above_eV": {"r²SCAN+rVV10": [-6.696, -5.221], "rev-vdW-DF2": [-6.485, -5.45], "rev-vdW-DF2 with spin–orbit coupling": [-6.412, -5.454], "optB86b-vdW": [-6.447, -5.411], "LDA": [-6.36, -5.575], "HSE06": [-6.99, -5.042]}, "their_places": {"r²SCAN+rVV10": ["Γ, with 50% and 50% on the layers from the bottom", "M, with 50% and 50% on the layers from the bottom"], "rev-vdW-DF2 with spin–orbit coupling": ["Γ, with 50% and 50% on the layers from the bottom", "M, with 50% and 50% on the layers from the bottom"], "HSE06": ["Γ, with 50% and 50% on the layers from the bottom", "M, with 50% and 50% on the layers from the bottom"]}}, "bridge": {"sites": "midway between the hollows", "energy_over_the_first_hollow_meV_per_cell": {"r²SCAN+rVV10": 22.56, "LDA": 31.12, "HSE06-D3(BJ)": 34.05}, "spacing_A": {"r²SCAN+rVV10": 3.175, "LDA": 2.976}, "upward_force_left_on_the_upper_layer_eV_per_A_per_cell": {"HSE06-D3(BJ)": -0.098}}, "eclipsed": {"sites": "AbC CaB", "energy_over_the_first_hollow_meV_per_cell": {"r²SCAN+rVV10": 72.71, "optB86b-vdW": 74.28, "LDA": 69.37, "HSE06-D3(BJ)": 112.27}, "spacing_A": {"r²SCAN+rVV10": 3.596, "rev-vdW-DF2": 3.493, "optB86b-vdW": 3.495, "LDA": 3.369}, "upward_force_left_on_the_upper_layer_eV_per_A_per_cell": {"HSE06-D3(BJ)": -0.092}}}, "sliding_between_the_hollows": {"methods_agree_on_the_lower_hollow": "yes", "barrier_from_the_lower_hollow_meV_per_cell": {"r²SCAN+rVV10": 24.23, "LDA": 37.35}, "barrier_from_the_lower_hollow_meV_per_A2": {"r²SCAN+rVV10": 2.126, "LDA": 3.395}, "barrier_from_the_higher_hollow_meV_per_cell": {"r²SCAN+rVV10": 4.39, "LDA": 0.91}, "largest_shear_stress_out_of_the_lower_hollow_MPa": {"r²SCAN+rVV10": 425.0, "optB86b-vdW": 472.0, "LDA": 594.0}}, "r²SCAN+rVV10_along_the_long_diagonal": {"shift_from_the_eclipsed_stacking_A": [0.0, 1.047, 2.094, 2.618, 3.141, 3.665, 4.188, 5.235], "energy_meV_per_cell": [72.71, 46.39, 0.0, 10.76, 22.56, 23.36, 19.83, 49.58], "spacing_A": [3.596, 3.356, 3.025, 3.093, 3.175, 3.18, 3.158, 3.381]}, "r²SCAN+rVV10_structure_in_the_first_hollow": {"cell_A": [[3.1411, -1.8135, 0.0], [3.1411, 1.8135, 0.0], [0.0, 0.0, 23.0]], "fractional_positions": {"S": "0.0000 0.0000 0.3091; 0.6667 0.6667 0.4342; 0.0000 0.0000 0.5658; 0.6667 0.6667 0.6909", "Hf": "0.3333 0.3333 0.3717; 0.3333 0.3333 0.6283"}}, "run_times": ["r²SCAN+rVV10 relaxation in VASP, 6 runs (3 to 6 atoms): 53 to 594 s each on 8 vCPUs (AMD EPYC).", "r²SCAN+rVV10 relaxation in VASP, 6 runs (6 atoms): 253 to 347 s each on 16 vCPUs (AMD EPYC).", "r²SCAN+rVV10 single point and bands in VASP, 2 runs (6 atoms): 126 to 172 s each on 16 vCPUs (AMD EPYC).", "r²SCAN+rVV10 single points in VASP, 2 runs (6 atoms): 470 to 514 s each on 8 vCPUs (AMD EPYC).", "rev-vdW-DF2 relaxation in VASP, 10 runs (3 to 6 atoms): 33 to 625 s each on 8 vCPUs (AMD EPYC, Intel Xeon).", "rev-vdW-DF2 single point and bands in VASP, 2 runs (6 atoms): 114 to 120 s each on 8 vCPUs (AMD EPYC).", "rev-vdW-DF2 single point and bands with spin–orbit coupling in VASP, 2 runs (6 atoms): 173 to 192 s each on 16 vCPUs (AMD EPYC, Intel Xeon).", "rev-vdW-DF2 single points in VASP, 2 runs (6 atoms): 291 to 350 s each on 8 vCPUs (AMD EPYC).", "optB86b-vdW relaxation in VASP, 10 runs (3 to 6 atoms): 38 to 496 s each on 8 vCPUs (AMD EPYC, Intel Xeon).", "optB86b-vdW single point and bands in VASP, 2 runs (6 atoms): 71 to 131 s each on 8 vCPUs (AMD EPYC).", "optB86b-vdW single points in VASP, 2 runs (6 atoms): 276 to 312 s each on 8 vCPUs (AMD EPYC).", "LDA relaxation in VASP, 10 runs (3 to 6 atoms): 21 to 543 s each on 8 vCPUs (AMD EPYC, Intel Xeon).", "LDA single point and bands in VASP, 2 runs (6 atoms): 70 to 73 s each on 8 vCPUs (AMD EPYC, Intel Xeon).", "LDA single points in VASP, 2 runs (6 atoms): 138 to 205 s each on 8 vCPUs (AMD EPYC, Intel Xeon).", "HSE06-D3(BJ) single point in VASP, 4 runs (6 atoms): 714 to 1,355 s each on 32 vCPUs (AMD EPYC, Intel Xeon).", "r²SCAN+rVV10 single points with spin in VASP, 2 runs (6 atoms): 550 to 602 s each on 8 vCPUs (AMD EPYC).", "r²SCAN+rVV10 single points of the layers, together and alone, in VASP, 2 runs (6 atoms): 217 to 321 s each on 8 vCPUs (AMD EPYC, Intel Xeon)."]}